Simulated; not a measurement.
{"formula": "BaPd4In6", "space_group": "I-42m", "property": "plasma frequency and Fermi velocity", "method": {"name": "r²SCAN", "program": "The DFT code and BoltzTraP2 26.3.1", "known_error": "In our tests on 28 metals, its plasma frequencies missed the measured ones by 13% in the median and were mostly too high, most of all in the magnets Fe and FeSn, at 1.7 and 2.6 times the measured."}, "notes": ["BoltzTraP2 interpolated the bands from 1330 irreducible k-points. The sums over the Fermi surface are at 300 K, without spin–orbit coupling. The plasma frequency is Drude's, unscreened. All electrons are taken to have one mean free path λ, which isn't calculated. Correlations that make electrons heavier are left out."], "caution": "The crystal's structure or ground state is in some doubt; see the notes after the results.", "values": {"plasma_frequency_eV": 3.02, "rms_fermi_velocity_1e5_m_per_s": 3.74, "resistivity_times_mean_free_path_1e-16_ohm_m2": 21.8, "lowest_plasma_frequency_eV": 2.85, "highest_plasma_frequency_eV": 3.09, "resistivity_times_mean_free_path_along_best_axis_1e-16_ohm_m2": 20.8, "resistivity_times_mean_free_path_along_worst_axis_1e-16_ohm_m2": 24.1}, "structure": {"cell": {"a": 7.107, "c": 10.021}, "sites": [["Ba", "2a", 0, 0, 0], ["Pd", "8i", 0.1693, 0.1693, 0.4194], ["In", "4c", 0, 0.5, 0], ["In", "8i", 0.1806, 0.1806, 0.7001]], "relaxed_in": "r²SCAN", "starting_structure": "a calculated one from the Alexandria database"}, "ground_state": {"method": "r²SCAN", "program": "dft", "energy_above_hull_meV_per_atom": 40, "magnetic_order": "none"}, "notes_on_the_results": {"notes": ["The plasma frequency is 3.09 eV in the ab plane and 2.85 along c, with a root mean square of 3.02. On their own k-mesh, these sums have 0.57 states per eV and atom at the Fermi level.", "The resistivity times λ is 20.8 × 10⁻¹⁶ Ω m² in the ab plane and 24.1 along c, with a harmonic mean of 21.8.", "The remaining notes are on the crystal's structure and ground state.", "Another structure of this formula, one from Alexandria in space group P-6m2, lies 37 meV per atom below the crystal."]}, "run_times": {"this_property": ["r²SCAN single point with band energies (11 atoms, 192 k-points, bands at 40 k-points): 56 s on 4 vCPUs (Intel Xeon).", "r²SCAN single point with band energies, 8 runs (11 atoms, 192 k-points): from 21 s (bands at 102 k-points) to 2.6 min (bands at 1,330 k-points) on 16 vCPUs (Intel Xeon), summing to 9.0 min.", "BoltzTraP2, band interpolation and Boltzmann transport, 5 runs (11 atoms, 6 bands): from 4 s (196 irreducible k-points) to 16 s (1,330 irreducible k-points) on 4 vCPUs (Intel Xeon), summing to 42 s.", "Together these used 2.5 vCPU-hours."]}}